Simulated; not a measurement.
{"subject": "A step of wet etching: the Si–H bond of SiH₃–H, attacked in water by H₃O⁺ (hydrolysis), with 3 further water molecules", "context": "The molecule can be a dissolved product of etching. The etchant is met in acid baths. Clusters and etchants are crossed systematically, so this needn't be a workable etch, and one step's rate isn't a film's etch rate.", "cluster_smiles": "[SiH3:1][H:2]", "etchant_smiles": "[OH3+:3]", "numbered_atoms": "1 is the centre, 2 leaves it, and 3 or an atom like it attacks. Protons on N, O, S and halogens are free to move, so the names are of the starting forms.", "total_charge": 1, "method": {"search": "A learned potential (OrbMol-v2), with a correction for the solvent that we fitted to DFT, searched at random for the complexes, intermediates and saddles, with protons passing directly or by way of the other molecules. It kept only paths on which the named etchant breaks the named bond, though a water may bind the centre too, and which leave the cluster's other bonds whole. So an attack by another of the molecules, on another bond or on a capping group may be faster. Most of that search ran on a quicker network that we taught to copy the potential, which then refined the lowest. All structures are closed shells, so no path by way of radicals, or of the solid's own electrons and holes, was searched.", "structures_and_vibrations": "B3LYP-D4 in PySCF, in a C-PCM continuum of water with SMD's radii (but at least 2 Å for metals), then converged the lowest candidates, followed each saddle downhill to both its ends by relaxations in short steps, and gave the vibrations, by differences of its forces. Its basis is def2-SVP on H to F, and def2-TZVP on heavier atoms without the main groups' f functions, with diffuse functions on N, chalcogens and halogens. Every structure, vibration and energy here is from DFT or beyond. ", "energies": "Final energies are single points by PySCF, in the def2-TZVPD basis with density fitting, in SMD's continuum of water at 25 °C, with SMD18's radii for Br and I and at least 2 Å for each metal. Elements past Kr have def2's scalar-relativistic core potentials, and there is no other relativity, no spin–orbit coupling and no counterpoise correction. The second continuum is C-PCM, with 1.2 times the van der Waals radii (1.32 Å for H, and at least 2.4 Å for metals) and no surface tensions. The values in a vacuum are on the same structures. There most ions with two or more negative charges don't bind their last electrons, which only the basis holds in. CCSD(T) is a composite estimate of its basis limit in a vacuum, with ωB97M-V's solvation energy added: Hartree–Fock in quadruple zeta, MP2's correlation extrapolated from triple and quadruple zeta (both by PySCF), and Psi4's DLPNO-CCSD(T) less its local MP2 in triple zeta, with its normal cut-offs, but for a tight one on pairs and looser ones on triples. The bases are jun-cc-pV(n+d)Z for H, B to F and Al to Cl, cc-pwCVnZ for the d block, and aug-cc-pwCVnZ less its highest diffuse shell for the heavier p block, with core potentials from Cu on. The d block's outer cores and the heavier p block's d shells are correlated, and other cores are frozen. On 14 small reactions of ours, the local approximation was 0.014 eV (0.6% of their mean size) from canonical CCSD(T) on average, and at most 0.04 eV (3%), and bound every complex a little too weakly.", "charges_and_bond_orders": "Charges, Wiberg's bond orders (both in intrinsic atomic orbitals) and frontier levels are ωB97M-V's in SMD. Atoms are numbered by their lines in that point's own structure, and angles are in degrees.", "free_energies": "A free energy adds to each method's energy the zero-point and thermal terms of a rigid rotor and harmonic oscillator, with Grimme's free-rotor entropy for soft modes, at 1 mol/L. Each state is the lowest arrangement that was found for it, with no symmetry number or entropy of conformers, so values are for one bond. Changes of conformer and of hydrogen bonds, the moves of protons away from an intermediate's centre or within the reactants' and products' complexes, and a metal's uptake of water are all taken to be fast.", "barriers_and_rates": "The barrier is the largest rise in free energy along the path, from the separate reactants, their complex, or any intermediate that is reached before that rise's top. B3LYP-D4, with estimated thermal terms, judges which minima off the path are so reached. But where such a minimum seemed deep enough to raise the barrier, and its way in lay within about 30 kJ/mol of that top, ωB97M-V at 25 °C settles it for all methods. Every method's barrier is along the path that is lowest by ωB97M-V, which needn't be its own lowest. Rates are Eyring's, with no tunnelling or recrossing. The continuum is that of pure water at 25 °C at every temperature, which is a rough stand-in for a hot or concentrated bath, and its own entropy is counted in the energy. Bringing molecules together costs a gas's entropy here, so a barrier from the separate reactants probably grows too fast with temperature, by roughly 15 kJ/mol in 100 K, and these rates give no reliable activation energy."}, "known_errors": "These calculations missed their check against measurements, in every method. On 31 measured rates of molecules in water, ωB97M-V's barriers are 13 kJ/mol (17%) off on average, which is over a hundredfold in rate. It orders 49 of 53 clearly different pairs of molecules' rates rightly, but its differences are about as far off as the measured ones are large. Against 19 etch rates of Si, Ge and their compounds, each taken as one site's barrier, it's 27 kJ/mol (30%) off, and orders only 16 of 21 clear pairs rightly, so it doesn't predict selectivities. Its 22 activation energies are 30 kJ/mol (51%) too low on average. No molecule tested an oxidation, fluoride's attack on Si, or any bond of Si or Ge but Si–O, and nothing tested HfO₂, ZrO₂, a low-k film or any III–V compound but AlN. For Si–Si and Si–H bonds, ωB97M-V's barriers are 4 kJ/mol (5%) off on average against five etch rates of silicon, in baths with no oxidant. H₃O⁺ has to stay beside the bond, and one of its own few waters attacks, so its barrier is probably higher than in a bath. Water's own path also runs in such a bath, so a barrier above water's doesn't mean that this etchant slows the step. In our own tests, three new searches in place of the one, with an earlier and less thorough way of following them up, moved 102 barriers by 4 kJ/mol (6%) on average, 13 of them by over 10, and by at most 26. Converging and vibrating the structures again in a triple-zeta basis on every atom moved 21 smaller cases' barriers by 1.2 kJ/mol (1.4%) on average, and by at most 4. The forces leave out the grid's response. Adding it, on a finer grid, moved 34 structures' free energies by 0.3 kJ/mol on average (0.4% of a typical barrier), and by at most 3.", "separate_reactants": {"about": "The zero of every level is the cluster alone at 1 mol/L, and the etchant together with its waters at 1 mol/L, each in the continuum.", "cluster": {"centre": "Si1", "centre's_charge": 0.59, "centre's_neighbours": [{"atoms": "Si1–H2", "group": "H, which leaves", "length_ang": 1.484, "bond_order": 0.97, "charge": -0.15}, {"atoms": "Si1–H3", "group": "H", "length_ang": 1.484, "bond_order": 0.97, "charge": -0.15, "angle_from_the_leaving_atom": 109}, {"atoms": "Si1–H4", "group": "H", "length_ang": 1.484, "bond_order": 0.97, "charge": -0.15, "angle_from_the_leaving_atom": 109}, {"atoms": "Si1–H5", "group": "H", "length_ang": 1.484, "bond_order": 0.97, "charge": -0.15, "angle_from_the_leaving_atom": 109}], "highest_filled_eV": -12.002, "lowest_empty_eV": 1.336}, "etchant_with_its_waters": {"molecules": "H₃O⁺ + 3 H₂O", "highest_filled_eV": -12.24, "imaginary_modes_counted_as_real_per_cm": ["30i"]}}, "mechanism": "direct: no adduct of the new group was found to lie on the path", "lowest_path_found": [{"point": "the reactants' complex", "molecules": "SiH₄ + H₃O⁺ + 3 H₂O", "free_energy_at_25_C_kJ_per_mol": {"ωB97M-V": 30.0, "PBE0-D3(BJ)": 27.6, "r²SCAN-D4": 30.4, "LC-ωPBE-D3(BJ)": 29.3, "CCSD(T)": 30.4, "ωB97M-V in C-PCM": 37.4}, "energy_without_thermal_terms_by_ωB97M-V_kJ_per_mol": -12.8, "centre": "Si1", "centre's_charge": 0.58, "centre's_neighbours": [{"atoms": "Si1–H2", "group": "H, which leaves", "length_ang": 1.484, "bond_order": 0.97, "charge": -0.14}, {"atoms": "Si1–H7", "group": "H", "length_ang": 1.484, "bond_order": 0.96, "charge": -0.15, "angle_from_the_leaving_atom": 109}, {"atoms": "Si1–H8", "group": "H", "length_ang": 1.484, "bond_order": 0.96, "charge": -0.15, "angle_from_the_leaving_atom": 110}, {"atoms": "Si1–H9", "group": "H", "length_ang": 1.484, "bond_order": 0.96, "charge": -0.15, "angle_from_the_leaving_atom": 109}]}, {"point": "saddle 1", "what": "Between the two ends of its descents, Si1–O5 forms, Si1–H2 breaks, H14 moves from O4 to O6, H15 moves from O5 to O3 and H18 moves from O6 to H2.", "unstable_mode_per_cm": "835i", "that_mode_mostly_changes": ["O6–H18", "H2–H18"], "free_energy_at_25_C_kJ_per_mol": {"ωB97M-V": 130.9, "PBE0-D3(BJ)": 124.2, "r²SCAN-D4": 116.9, "LC-ωPBE-D3(BJ)": 131.9, "CCSD(T)": 137.9, "ωB97M-V in C-PCM": 128.6}, "energy_without_thermal_terms_by_ωB97M-V_kJ_per_mol": 76.0, "centre": "Si1", "centre's_charge": 0.8, "centre's_neighbours": [{"atoms": "Si1–H2", "group": "H, which leaves", "length_ang": 1.706, "bond_order": 0.41, "charge": -0.19}, {"atoms": "Si1–O5", "group": "OH₂", "length_ang": 1.964, "bond_order": 0.35, "charge": -0.7, "hydrogen_bonds_accepted": 0, "angle_from_the_leaving_atom": 177}, {"atoms": "Si1–H7", "group": "H", "length_ang": 1.474, "bond_order": 0.93, "charge": -0.14, "angle_from_the_leaving_atom": 88}, {"atoms": "Si1–H8", "group": "H", "length_ang": 1.474, "bond_order": 0.93, "charge": -0.16, "angle_from_the_leaving_atom": 90}, {"atoms": "Si1–H9", "group": "H", "length_ang": 1.472, "bond_order": 0.93, "charge": -0.15, "angle_from_the_leaving_atom": 90}], "other_changing_bonds": [{"atoms": "H2–H18", "length_ang": 0.969, "bond_order": 0.42}, {"atoms": "O6–H18", "length_ang": 1.29, "bond_order": 0.36}]}, {"point": "the products' complex", "molecules": "SiH₄O + H₃O⁺ + H₂ + 2 H₂O", "energy_without_thermal_terms_by_ωB97M-V_kJ_per_mol": -44.5, "centre": "Si1", "centre's_charge": 1.04, "centre's_neighbours": [{"atoms": "Si1–H2", "group": "H₂, which leaves", "length_ang": 4.53, "bond_order": 0, "charge": 0.01}, {"atoms": "Si1–O4", "group": "OH", "length_ang": 1.666, "bond_order": 0.72, "charge": -0.87, "hydrogen_bonds_accepted": 1}, {"atoms": "Si1–H7", "group": "H", "length_ang": 1.483, "bond_order": 0.91, "charge": -0.18}, {"atoms": "Si1–H8", "group": "H", "length_ang": 1.479, "bond_order": 0.94, "charge": -0.16}, {"atoms": "Si1–H9", "group": "H", "length_ang": 1.483, "bond_order": 0.91, "charge": -0.18}]}], "barrier": {"range_over_the_methods_kJ_per_mol": 21.0, "that_range_as_percent_of_ωB97M-V's_barrier": 16, "by_ωB97M-V_it_runs": "from the separate reactants to saddle 1", "its_parts_by_ωB97M-V_kJ_per_mol": {"energy_in_a_vacuum": 67.7, "the_continuum": 8.2, "zero_point_energy": 8.2, "thermal_enthalpy": -5.7, "minus_T_times_entropy": 52.4}, "the_same_rise_by_the_structures'_B3LYP-D4_kJ_per_mol": 140.1}, "rates": [{"celsius": 25, "barrier_by_ωB97M-V_kJ_per_mol": 130.9, "log10_of_the_rate_per_second_with_1_mol_per_L_of_etchant": {"ωB97M-V": -10.1, "PBE0-D3(BJ)": -9.0, "r²SCAN-D4": -7.7, "LC-ωPBE-D3(BJ)": -10.3, "CCSD(T)": -11.4, "ωB97M-V in C-PCM": -9.7}, "log10_of_the_dilute_rate_constant_from_the_separate_reactants_by_ωB97M-V_L_per_mol_s": -10.1}, {"celsius": 80, "barrier_by_ωB97M-V_kJ_per_mol": 139.9, "log10_of_the_rate_per_second_with_1_mol_per_L_of_etchant": {"ωB97M-V": -7.8, "PBE0-D3(BJ)": -6.8, "r²SCAN-D4": -5.8, "LC-ωPBE-D3(BJ)": -8.0, "CCSD(T)": -8.9, "ωB97M-V in C-PCM": -7.5}}, {"celsius": 160, "barrier_by_ωB97M-V_kJ_per_mol": 152.8, "log10_of_the_rate_per_second_with_1_mol_per_L_of_etchant": {"ωB97M-V": -5.5, "PBE0-D3(BJ)": -4.7, "r²SCAN-D4": -3.8, "LC-ωPBE-D3(BJ)": -5.6, "CCSD(T)": -6.3, "ωB97M-V in C-PCM": -5.2}}], "net_reaction": {"about": "That bond's reaction with the neutral reagent, between separate molecules in the continuum with no explicit water, each at 1 mol/L but for water, which is pure. Against eight measured equilibria, ωB97M-V's net reactions are 28 kJ/mol (109%) too favourable for the four in which HF replaces a borate's OH, and 6 (47%) off on average for the rest.", "smiles": "O + [SiH4] >> O[SiH3] + [H][H]", "free_energy_at_25_C_kJ_per_mol": {"ωB97M-V": -55.1, "PBE0-D3(BJ)": -47.9, "r²SCAN-D4": -58.9, "LC-ωPBE-D3(BJ)": -51.0, "CCSD(T)": -54.7, "ωB97M-V in C-PCM": -62.5}, "energy_without_thermal_terms_by_ωB97M-V_kJ_per_mol": -43.2}, "starts_in_the_search": 31020, "series": ["Si–H, with H or SiH₃ on the centre, in which what changes is the number of SiH₃ groups on the centre", "Si–H, with H or GeH₃ on the centre, in which what changes is the number of GeH₃ groups on the centre", "Si–H, with H or OH on the centre, in which what changes is the number of OH groups on the centre", "Si–H, with H or F on the centre, in which what changes is the number of F groups on the centre", "Si–H, with H or NH₂ on the centre, in which what changes is the number of NH₂ groups on the centre", "Si–H, with H or CH₃ on the centre, in which what changes is the number of CH₃ groups on the centre", "SiH₃–H with each etchant"], "structures_ang": {"the separate cluster": ["Si 0.000 0.000 0.000", "H 0.096 1.354 0.601", "H 1.251 -0.303 -0.740", "H -0.196 -1.005 1.074", "H -1.151 -0.045 -0.936"], "the reactants' complex": ["Si 0.171 -2.160 1.093", "H 0.316 -3.476 1.762", "O -2.322 0.156 -1.073", "O 0.323 1.809 1.785", "O -0.127 1.457 -0.726", "O 1.830 0.179 -1.807", "H -0.752 -2.291 -0.061", "H 1.498 -1.698 0.615", "H -0.378 -1.173 2.055", "H 0.031 1.580 0.276", "H -2.178 -0.803 -1.142", "H -0.085 1.123 2.339", "H -2.767 0.404 -1.900", "H -0.040 2.648 2.114", "H 0.661 0.945 -1.131", "H -0.986 0.920 -0.870", "H 2.512 0.777 -2.153", "H 2.293 -0.396 -1.176"], "saddle 1": ["Si 1.226 -0.281 1.022", "H 2.213 1.035 0.569", "O -1.841 -1.434 -0.250", "O -1.000 0.821 -1.809", "O 0.114 -1.836 1.472", "O 1.205 2.105 -1.145", "H 2.264 -0.674 1.991", "H 0.168 0.655 1.443", "H 1.258 -0.793 -0.357", "H -2.002 -2.172 -0.862", "H -1.309 0.066 -1.260", "H -2.706 -1.250 0.152", "H -1.770 1.405 -1.894", "H 0.338 1.640 -1.384", "H -0.711 -1.818 0.895", "H -0.175 -1.951 2.395", "H 0.962 2.990 -0.818", "H 1.768 1.490 -0.161"], "the products' complex": ["Si -2.151 0.738 1.546", "H -0.615 0.490 -2.708", "O 0.101 -1.984 -0.181", "O -0.639 0.313 0.991", "O 2.413 -0.599 -0.753", "O 1.513 1.469 0.285", "H -2.558 -0.154 2.659", "H -2.025 2.133 2.018", "H -3.151 0.647 0.455", "H -0.452 -2.281 -0.922", "H 2.568 -0.532 -1.710", "H 0.190 -2.759 0.398", "H 0.598 1.120 0.603", "H -0.469 -0.584 0.591", "H 1.636 -1.202 -0.646", "H 1.957 0.631 -0.214", "H -0.268 0.385 -2.039", "H 1.351 2.170 -0.372"]}, "run_times": ["search by a learned potential (OrbMol-v2) plus a model of solvation, 4 runs (13 to 18 atoms): 310 to 1,315 s each on 16 vCPUs (AMD EPYC, Intel Xeon).", "convergence of saddles, with the descents to their ends, by B3LYP-D4 in C-PCM water, in PySCF, 2 runs (18 atoms): 409 to 428 s each on 4 vCPUs (AMD EPYC, Intel Xeon).", "relaxation of the lowest candidates by B3LYP-D4 in C-PCM water, in PySCF, 9 runs (2 to 18 atoms): 12 to 332 s each on 4 vCPUs (AMD EPYC, Intel Xeon).", "vibrations by B3LYP-D4 in C-PCM water, in PySCF, 3 runs (18 atoms): 96 to 168 s each on 16 vCPUs (AMD EPYC).", "search by a learned potential (OrbMol-v2) plus a model of solvation, 4 runs (2 to 6 atoms): 10 to 18 s each on 4 vCPUs (AMD EPYC).", "vibrations by B3LYP-D4 in C-PCM water, in PySCF, 5 runs (2 to 13 atoms): 4 to 149 s each on 4 vCPUs (AMD EPYC, Intel Xeon).", "def2-TZVPD single points in PySCF, in four functionals in SMD water, and in ωB97M-V also in C-PCM and a vacuum, 8 runs (2 to 18 atoms): 5 to 188 s each on 4 vCPUs (AMD EPYC)."]}